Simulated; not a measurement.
{"formula": "Hf2ZrNi4Sb4", "space_group": "I-42m", "property": "Seebeck coefficient against doping and temperature", "of": {"carriers": "electrons"}, "method": {"name": "Boltzmann equation at a constant relaxation time, on r²SCAN's bands with spin–orbit coupling", "program": "The DFT code and BoltzTraP2 26.3.1", "known_error": "In our tests on 18 doped crystals with gaps under 1 eV in r²SCAN, it missed 76 measured coefficients by 24 μV/K in the median, and nine in ten by under 100."}, "notes": ["BoltzTraP2 interpolated the bands from 295 k-points that symmetry leaves distinct, and misses further points near the edges by about 2 meV.", "In an intermetallic compound of a transition metal, HSE06 can make the gap far too wide.", "Each mass is that of one parabolic band with as many electrons and the same conductivity or Seebeck coefficient. Those are of the electrons alone, and count the undoped crystal's own among them.", "The values without an axis are for grains of all orientations side by side.", "While one sign of carrier conducts, the coefficient depends on how the relaxation time changes with energy, and not on its length. The second set of values has scattering in proportion to the density of states, which in doped crystals missed measurements by more, nearly always falling short, and sometimes had the wrong sign.", "Doping only moves the Fermi level in the static crystal's bands, which is crude at 10²¹ per cm³. Phonon drag and polarons are left out, and whether the crystal can be so doped or so heated isn't calculated."], "caution": "Some of these results are doubtful; see the notes after them.", "values": {"net_doping_per_cm3": [1e+18, 1e+19, 1e+20, 1e+21], "seebeck_coefficient_microvolt_per_K": {"300 K": [-579, -381, -192, -62], "600 K": [-649, -475, -281, -117], "900 K": [-192, -450, -335, -157]}, "seebeck_coefficient_with_scattering_by_density_of_states_microvolt_per_K": {"300 K": [-531, -334, -151, -23], "600 K": [-604, -417, -224, -65], "900 K": [-334, -429, -274, -103]}, "seebeck_coefficient_by_axis_microvolt_per_K": {"a": {"300 K": [-601, -404, -212, -72], "600 K": [-659, -499, -304, -132], "900 K": [-101, -442, -357, -173]}, "c": {"300 K": [-564, -367, -178, -49], "600 K": [-640, -452, -258, -96], "900 K": [-337, -460, -309, -134]}}, "conductivity_over_relaxation_time_1e18_per_ohm_m_s": {"300 K": [0.033, 0.33, 3.3, 33], "600 K": [0.034, 0.33, 3.3, 32], "900 K": [0.19, 0.38, 3.2, 31]}, "conductivity_over_relaxation_time_by_axis_1e18_per_ohm_m_s": {"a": {"300 K": [0.019, 0.2, 2.1, 28], "600 K": [0.025, 0.24, 2.5, 28], "900 K": [0.17, 0.31, 2.6, 28]}, "c": {"300 K": [0.059, 0.59, 5.7, 44], "600 K": [0.053, 0.52, 5.0, 40], "900 K": [0.22, 0.51, 4.4, 37]}}, "undoped_seebeck_coefficient_microvolt_per_K": {"600 K": -58, "900 K": -118}, "undoped_seebeck_coefficient_with_scattering_by_density_of_states_microvolt_per_K": {"600 K": -337, "900 K": -290}, "undoped_seebeck_coefficient_by_axis_microvolt_per_K": {"a": {"600 K": 152, "900 K": -19}, "c": {"600 K": -414, "900 K": -285}}, "undoped_conductivity_over_relaxation_time_1e18_per_ohm_m_s": {"600 K": 0.0076, "900 K": 0.18}, "undoped_conductivity_over_relaxation_time_by_axis_1e18_per_ohm_m_s": {"a": {"600 K": 0.0072, "900 K": 0.17}, "c": {"600 K": 0.0085, "900 K": 0.2}}, "undoped_carriers_of_each_sign_per_cm3": {"600 K": 1.3e+17, "900 K": 3.4e+18}, "fermi_level_above_the_conduction_band_bottom_eV": {"300 K": [-0.11, -0.05, 0.02, 0.18], "600 K": [-0.27, -0.15, -0.02, 0.17], "900 K": [-0.35, -0.27, -0.09, 0.14]}, "conductivity_mass_in_electron_masses": {"300 K": [0.87, 0.86, 0.85, 0.85], "600 K": [0.85, 0.85, 0.85, 0.88], "900 K": [0.88, 0.88, 0.88, 0.91]}, "seebeck_mass_in_electron_masses": {"300 K": [1.9, 1.9, 1.9, 2.1], "600 K": [2.0, 2.0, 2.0, 2.2], "900 K": [2.1, 2.1, 2.1, 2.2]}, "highest_power_factor_over_relaxation_time_1e10_W_per_m_K2_s": {"300 K": 14, "600 K": 44, "900 K": 77}, "doping_at_that_power_factor_per_cm3": {"300 K": 3e+20, "600 K": 1e+21, "900 K": 1e+21}, "seebeck_coefficient_at_that_power_factor_microvolt_per_K": {"300 K": -118, "600 K": -117, "900 K": -157}, "gap_of_these_bands_eV": 0.8}, "structure": {"cell": {"a": 6.053, "c": 11.943}, "sites": [["Hf", "4d", 0, 0.5, 0.25], ["Zr", "2a", 0, 0, 0], ["Ni", "8i", 0.2399, 0.2399, 0.1298], ["Sb", "4c", 0, 0.5, 0], ["Sb", "4e", 0, 0, 0.2631]], "relaxed_in": "r²SCAN", "starting_structure": "a calculated one from the Open Quantum Materials Database"}, "ground_state": {"method": "r²SCAN", "program": "dft", "energy_above_hull_meV_per_atom": 0, "magnetic_order": "none"}, "notes_on_the_results": {"notes": ["The undoped crystal's own electrons and holes change the coefficient by 10 μV/K or more up to 10¹⁸ per cm³ at 600 K and up to 10¹⁹ at 900 K, and the second set's often at heavier doping and lower temperature too. Those values hang on the gap, and on giving electrons and holes the same relaxation time. HSE06 gives these bands a gap of 0.87 eV.", "The bands have a gap of 0.80 eV, against a gap of 0.80 eV without spin–orbit coupling.", "Within 0.3 eV of their bottom, the conduction bands have minima at the zone-boundary point k = (0, 0, 1) (one valley, shared by 2 bands), at the zone-boundary point k = (0, 0, 1) (one valley, 0.08 eV higher) and at the zone-boundary point k = (0, 0, 1) (one valley, 0.21 eV higher). Here k is in the reciprocal axes of the conventional cell. Valleys with a barrier of under 15 meV between them count as one.", "The undoped values hang on the gap, and the coefficient above all on the assumption that electrons and holes have the same relaxation time. At 300 K the gap is too wide for the sums to give them.", "The highest power factor is sought among the dopings of 10¹⁷ to 10²¹ per cm³ that give the coefficient the carriers' own sign, and leave the Fermi level within 0.5 eV of the gap. At 600 and 900 K it is still rising at one of those limits.", "The remaining notes are on the crystal's structure and ground state.", "Without spin–orbit coupling, a narrow gap in r²SCAN of a compound of Sb, Te, Hg or Tl can be too wide as well as too narrow."]}, "run_times": {"this_property": ["r²SCAN+SOC single point with band energies, 3 runs (11 atoms, 5×5×5 k-mesh): from 33 s (bands at 27 k-points) to 2.3 min (bands at 183 k-points) on 16 vCPUs (AMD EPYC), summing to 4.2 min.", "BoltzTraP2, band interpolation and Boltzmann transport (11 atoms, 26 bands, 295 irreducible k-points): 10 s on 4 vCPUs (AMD EPYC).", "BoltzTraP2, band interpolation and search for valleys (11 atoms, 26 bands, 295 irreducible k-points): 5 s on 4 vCPUs (AMD EPYC).", "Together these used 68 vCPU-minutes."]}}